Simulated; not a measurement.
{"formula": "Na3Sr2TaS6", "space_group": "C2/m", "property": "electric field gradients and quadrupole couplings", "method": {"name": "r²SCAN", "program": "dft", "known_error": "In our tests on 74 crystals, 83 quadrupole couplings of various elements lay typically 10% from the measured ones, and within 25% four times in five, though small ones can be far off."}, "notes": ["The gradients are for atoms at rest. Vzz is the tensor's principal value of largest size. A coupling is the size of eQVzz/h, for the isotope's tabulated quadrupole moment Q (Stone, IAEA, INDC(NDS)-0833, 2021). A site's number counts its element's sites in the structure's order.", "Spin–orbit coupling is left out, which can move the gradients at and beside Ta. In our tests it moved some heavy elements' by next to nothing, and Bi's in Bi₂Se₃ by over half.", "The remaining notes are on the crystal's structure and ground state.", "The gap in r²SCAN is typically 20 to 30% too narrow, by our tests."], "structure": {"cell": {"a": 7.056, "b": 12.246, "c": 6.946, "beta": 110.09}, "sites": [["Na", "2a", 0, 0, 0], ["Na", "4g", 0, 0.3381, 0], ["Sr", "4h", 0, 0.1674, 0.5], ["Ta", "2d", 0, 0.5, 0.5], ["S", "4i", 0.2879, 0, 0.719], ["S", "8j", 0.219, 0.3568, 0.7282]], "relaxed_in": "r²SCAN", "starting_structure": "a calculated one from the Alexandria database"}, "values": {"sites": {"Na1": {"Vzz_1e21_V_per_m2": 1.3, "asymmetry": 0.39, "Vzz_axis": "at 88° to its shortest bond (to S)", "isotope": "23Na", "quadrupole_coupling_size_MHz": 3.28, "highest_NQR_line_MHz": 1.68}, "Na2": {"Vzz_1e21_V_per_m2": -0.71, "asymmetry": 0.06, "Vzz_axis": "towards a neighbouring S", "isotope": "23Na", "quadrupole_coupling_size_MHz": 1.79, "highest_NQR_line_MHz": 0.895}, "Sr": {"Vzz_1e21_V_per_m2": 2.67, "asymmetry": 0.29, "isotope": "87Sr", "quadrupole_coupling_size_MHz": 19.7, "highest_NQR_line_MHz": 3.26}, "Ta": {"Vzz_1e21_V_per_m2": -6.89, "asymmetry": 0.46, "isotope": "181Ta", "quadrupole_coupling_size_MHz": 528, "highest_NQR_line_MHz": 111}, "S1": {"Vzz_1e21_V_per_m2": 3.8, "asymmetry": 0.27, "isotope": "33S", "quadrupole_coupling_size_MHz": 6.37, "highest_NQR_line_MHz": 3.23}, "S2": {"Vzz_1e21_V_per_m2": 4.69, "asymmetry": 0.15, "isotope": "33S", "quadrupole_coupling_size_MHz": 7.88, "highest_NQR_line_MHz": 3.95}}}, "ground_state": {"method": "r²SCAN", "program": "dft", "energy_above_hull_meV_per_atom": 47, "magnetic_order": "none"}, "run_times": {"this_property": ["r²SCAN single point with electric field gradients (12 atoms, 135 k-points): 24 s on 4 vCPUs (Intel Xeon)."]}}